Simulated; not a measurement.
{"material": "amorphous Ti₆₄Ni₃₆", "nominal_atomic_percent": {"Ni": 36.0, "Ti": 64.0}, "how_its_cells_were_made": "The learned potential PET-MAD-S 1.6 cooled 6 melts of about 100 atoms (starting temperature 1400 to 1700 K) at 11 to 14 K/ps, with its pressure corrected to DFT's, to 45% of their starting temperature, and then to 300 K in a few ps. VASP, in r²SCAN at one k-point, without spin, then relaxed each glass's atoms and volume at 0 K. So fast a quench leaves more disorder than a real glass has, and the composition may really crystallise or unmix.", "cells": 6, "density": {"method": "The volume that VASP's r²SCAN gave after the learned potential's quench.", "known_error": "Against 31 measured amorphous metals it was 3% high on average, and its root-mean-square error in a change was 9%.", "g_per_cm3": 5.9}, "resistivity": {"method": "Calculated by the Kubo–Greenwood formula, in r²SCAN without spin, by our plane-wave PAW DFT code, at 500 eV on a shifted 3×3×3 mesh. The formula's delta function is broadened to a half-width of 0.1 eV at 1/e of its height. The cells' conductivities are averaged over the axes and then over the cells. The structure is VASP's relaxed one, with no thermal motion, so the temperature enters only by the Fermi function. Spin–orbit coupling, localisation beyond the cell, and a real sample's impurities, voids and surfaces are left out.", "known_error": "It narrowly missed our bar on 93 measured amorphous metals with under 40% of Mn, Fe and Co. It was about 10% low on average, and the root-mean-square error of the logarithm was 26% (32% among films), against 53% for one constant. By a split made afterwards, the 71 that are based on transition metals give 21% against 28%, with 83% of clearly different pairs in the right order, where our bar is 85%. All ten that measure over 300 µΩ cm came out at 0.4 to 0.7 of that. Only one of the 93 held nitrogen, and none was a boride or phosphide of an early transition metal.", "numerical_tests": "In tests on other cells, a 4×4×4 mesh moved seven resistivities by −2 to +7%. In PBEsol, 200 atoms moved three glasses' by about 1%, and raised a better conductor's by 19%. Our own sum on VASP's matrix elements agreed within 3% in three cells, in r²SCAN and PBEsol.", "cautions": ["Some of these results are doubtful; see the notes after them."], "at_300_k_microohm_cm": 205.0, "its_standard_error_over_the_cells": 7.0, "by_cell_microohm_cm": {"1": 203.0, "2": 217.0, "3": 196.0, "4": 226.0, "5": 181.0, "6": 214.0}, "at_other_broadenings_microohm_cm": {"0.05 eV": 216.0, "0.2 eV": 193.0, "0.4 eV": 177.0}, "notes_on_the_results": {"cautions": ["In cells 1, 2, 4 and 6, the program found no broadening at which the conductivity is level at 300 K.", "The ten checked alloys that were calculated at over 200 µΩ cm came out at 0.5 to 1.4 of their measured values, and mostly too low."]}}, "thermal_conductivity": {"method": "The electrons' part is from the same Kubo–Greenwood sums, in r²SCAN without spin, by our plane-wave PAW DFT code. The vibrations' part is by the harmonic theory of Allen and Feldman, in r²SCAN without spin, by our plane-wave PAW DFT code. That relaxed the atoms of cells 1 and 2 again, and found the force constants by perturbation theory, at 500 eV and Γ with the levels smeared by 0.2 eV. They were interpolated to 4×4×4 wavevectors, and the theory's delta function was given a standard deviation of 0.62 meV. The structure is frozen at every temperature. Anharmonicity and the long free paths of sound waves are left out.", "known_error": "It failed our check on 17 totals from laboratories, with a root-mean-square error of the logarithm of 44%, against 42% for a guess from one resistivity for all. Without one paper's three Fe–Sn films, whose values are indirect, those are 27 and 39%. By a split made afterwards, the seven non-magnetic ones, all bulk glasses of Zr or Pd, give 9 and 15%, but are too few to judge by. The electrons' part has the resistivity's error. In five non-magnetic glasses the vibrations' part was 0.4 to 0.8 of what the measured total leaves after the Wiedemann–Franz law. Only room temperature was compared.", "total_at_300_k_w_per_m_k": 4.45, "electrons_part_at_300_k_w_per_m_k": 3.61, "their_lorenz_number_v2_per_k2": 2.47e-08, "vibrations_part_at_300_k_w_per_m_k": 0.84, "total_by_temperature_w_per_m_k": {"100 K": 1.78, "150 K": 2.51, "200 K": 3.17, "250 K": 3.81, "300 K": 4.45, "400 K": 5.74, "500 K": 7.05, "600 K": 8.4}}, "thermopower": {"method": "The same Kubo–Greenwood sums, in r²SCAN without spin, by our plane-wave PAW DFT code.", "known_error": "It isn't converged in the mesh or the broadening, and halving or doubling that flipped its sign in about a third of 270 alloys. In three papers' nine glasses, eight of them based on Ca or Ga, its sign was right, and its root-mean-square error was 4 µV/K, against 6 for guessing zero. It didn't follow their changes with composition.", "at_300_k_microvolt_per_k": 1.6, "its_standard_error_over_the_cells": 1.0, "at_other_broadenings_microvolt_per_k": {"0.05 eV": 2.4, "0.2 eV": 1.3}}, "density_of_states": {"method": "Our sums over the same levels, in r²SCAN without spin, by our plane-wave PAW DFT code, each broadened by exp(−x²/s²) with s = 0.15 eV, and counting both spins.", "known_error": "It wasn't checked against measurements. A measured Sommerfeld coefficient is larger than the bare one, by the electrons' coupling to vibrations and spins.", "at_the_fermi_level_per_ev_and_atom": 1.0, "bare_sommerfeld_coefficient_mj_per_k2_and_mole_of_atoms": 2.3, "by_depth_below_the_fermi_level_per_ev_and_atom": {"0.5 eV": 1.15, "1 eV": 1.03, "1.5 eV": 1.07, "2 eV": 1.6, "2.5 eV": 1.95, "3 eV": 1.89, "3.5 eV": 1.58, "4 eV": 0.6, "4.5 eV": 0.28, "5 eV": 0.22, "5.5 eV": 0.15, "6 eV": 0.11, "6.5 eV": 0.1, "7 eV": 0.06, "7.5 eV": 0.03, "8 eV": 0.0}}, "thermodynamics": {"method": "Our harmonic sums over the modes of cells 1 and 2, in r²SCAN without spin, by our plane-wave PAW DFT code, at constant volume and with no part for electrons or spins.", "known_error": "They weren't checked against measurements. They leave out anharmonicity, expansion, the glass transition and the configurational entropy.", "heat_capacity_j_per_g_k": {"100 K": 0.277, "150 K": 0.367, "200 K": 0.411, "250 K": 0.434, "300 K": 0.448, "400 K": 0.462, "500 K": 0.469, "600 K": 0.473}, "vibrational_entropy_at_300_k_j_per_k_and_mole_of_atoms": 31.0, "zero_point_energy_mev_per_atom": 34.5}, "run_times": ["r²SCAN ground state and Kubo–Greenwood sums in our DFT code, 6 runs (100 atoms): 278 to 340 s each on 16 vCPUs (AMD EPYC).", "r²SCAN relaxation, perturbation theory and Allen–Feldman sums in our DFT code, 2 runs (100 atoms): 823 to 834 s each on 16 vCPUs (AMD EPYC)."]}